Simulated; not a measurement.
{"formula": "Sr6La2Al5Ta3O24", "space_group": "R-3m", "property": "elastic stiffness", "method": {"name": "r²SCAN, from the stresses under small strains with the atoms relaxed, at 0 K", "program": "dft", "known_error": "In our tests of r²SCAN on semiconductors and insulators without moments, the bulk modulus was typically 6% from the measured one (167 crystals), and the shear modulus 4%, mostly too high (57)."}, "notes": ["The values leave out spin–orbit coupling.", "The remaining notes are on the crystal's structure and ground state.", "In a wide-gap oxide of Ti, V, Nb, Ta, Mo or W, the gap in r²SCAN is typically 0 to 15% below the measured edge of absorption, by our tests."], "caution": "Some of these results are doubtful; see the notes after them.", "structure": {"cell": {"a": 5.466, "c": 53.711}, "sites": [["Sr", "6c", 0, 0, 0.06], ["Sr", "6c", 0, 0, 0.1877], ["Sr", "6c", 0, 0, 0.437], ["La", "6c", 0, 0, 0.3145], ["Al", "3a", 0, 0, 0], ["Al", "6c", 0, 0, 0.1246], ["Al", "6c", 0, 0, 0.3737], ["Ta", "3b", 0, 0, 0.5], ["Ta", "6c", 0, 0, 0.2504], ["O", "18h", 0.1636, 0.8364, 0.1453], ["O", "18h", 0.1645, 0.8355, 0.6467], ["O", "18h", 0.1637, 0.8363, 0.8959], ["O", "18h", 0.1647, 0.8353, 0.3944]], "relaxed_in": "r²SCAN", "starting_structure": "a calculated one from the Materials Project"}, "values": {"bulk_modulus_GPa": null, "shear_modulus_GPa": null, "young_modulus_GPa": null, "poisson_ratio": null, "elastically_stable": null, "elastic_constants_GPa": null, "density_g_per_cm3": 6.69}, "ground_state": {"method": "r²SCAN", "program": "dft", "energy_above_hull_meV_per_atom": 9, "magnetic_order": "none"}, "notes_on_the_results": {"notes": ["Two cells with opposite strains lie on average 0.07 meV per atom lower than they would if their stress were linear in the strain, so the stresses give no reliable elastic constants. That happens where the structure is a shallow saddle at 0 K, so that a small strain of either sign tips its atoms off their places.", "A linear fit to the stresses all the same gives, in GPa, C₁₁ = 360, C₁₂ = 111, C₁₃ = 102, C₃₃ = 380, C₄₄ = 110, C₁₄ = 17.2 (atoms relaxed under strains of about 1%, x along a and y in the plane of a and b). Hill's mean of those gives a bulk modulus of 193 GPa and a shear modulus of 120 GPa. These numbers may be far off, and don't count as results."]}, "run_times": {"this_property": ["r²SCAN relaxation in a fixed cell for the elastic constants, 5 runs (40 atoms, 49 k-points): from 69 s (3 steps) to 7.5 min (10 steps) on 4 vCPUs, summing to 20 min."]}}